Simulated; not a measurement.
{"formula": "Ba2Ni3O8", "space_group": "C2/m", "property": "surface energy and band edges", "of": {"face": "(2 2 -1)", "termination": "O, with BaO3 at 1.43 Å and 3 Ni at 2.06 Å beneath it as cut"}, "method": {"name": "r²SCAN+U (U = 2.4 eV on Ni) on a slab", "program": "dft"}, "notes": ["The cut isn't flat, but goes round some atoms.", "The cut breaks 14.3 Ni–O (1.86 to 1.95 Å) and 5.7 Ba–O (2.83 Å) bonds per nm², for the two new faces together.", "With a U, the d or f electrons at a face may have several states, and no other was sought.", "The slab is bare and stoichiometric. A learned potential (PET-OMat) chose its cut and starting positions, from which r²SCAN+U relaxed it, with its middle held.", "The remaining notes are on the crystal's structure and ground state.", "In a compound of low-spin Fe, Co or Ni without moments, the gap in r²SCAN+U can be too wide as well as too narrow."], "caution": "Some of these results are doubtful; see the notes after them.", "structure": {"cell": {"a": 12.28, "b": 5.832, "c": 5.016, "beta": 108.85}, "sites": [["Ba", "4i", 0.2802, 0, 0.8191], ["Ni", "2a", 0, 0, 0], ["Ni", "4h", 0, 0.2501, 0.5], ["O", "4i", 0.0833, 0, 0.3925], ["O", "4i", 0.4099, 0, 0.5285], ["O", "8j", 0.0841, 0.2208, 0.8802]], "relaxed_in": "r²SCAN+U (U = 2.4 eV on Ni)", "starting_structure": "a guess, made by putting other elements into a known structure and scaling its cell", "slab": {"atoms": 65, "thickness_A": 12.2, "surface_cell": {"a": 6.8, "b": 10.35, "gamma": 97.6}}}, "values": {"surface_energy_J_per_m2": null, "ionisation_energy_eV": null, "electron_affinity_eV": null}, "ground_state": {"method": "r²SCAN+U", "program": "dft", "energy_above_hull_meV_per_atom": 184, "magnetic_order": "none"}, "notes_on_the_results": {"notes": ["More than 3.5 Å below the face, neighbouring atoms move 0.7 Å against each other as the slab relaxes, so it may no longer be a piece of this crystal. So its figures are unreliable, and none is given as a value."], "on_the_method": {"known_error": "None applies, since it gives no value."}}, "run_times": {"this_property": ["The learned potential PET-OMat, first guess at the structure, which DFT may not use (13 atoms): 12 s on 4 vCPUs (AMD EPYC).", "The learned potential PET-OMat, screening and relaxations of candidate slabs, 3 runs (at most 128 atoms): from 2.1 min (1 face) to 8.9 min (16 faces) on 16 vCPUs (AMD EPYC), summing to 15 min.", "r²SCAN+U relaxation in a fixed cell, 6 runs (cell with vacuum): from 43 s (39 atoms, 20 k-points, 8 steps) to 2.8 min (52 atoms, 12 k-points, 25 steps) on 16 vCPUs (AMD EPYC), summing to 9.4 min.", "r²SCAN+U single point, 11 runs: from 16 s (39 atoms, 12 k-points, cell with vacuum) to 3.2 min (52 atoms, 88 k-points, cell with vacuum) on 16 vCPUs (AMD EPYC), summing to 12 min.", "r²SCAN+U single point, 2 runs (13 atoms): 23 s (220 k-points) and 28 s (210 k-points) on 4 vCPUs (AMD EPYC).", "r²SCAN+U single point with band energies, 2 runs (cell with vacuum): 66 s (52 atoms, 30 k-points, bands at 29 k-points) and 1.9 min (78 atoms, 20 k-points, bands at 20 k-points) on 16 vCPUs (AMD EPYC).", "r²SCAN+U single point with band energies, 2 runs (13 atoms, bands at 1 k-point): 14 s (135 k-points) and 15 s (100 k-points) on 4 vCPUs (AMD EPYC).", "HSE06 single point with band energies (13 atoms, 100 k-points, bands at 5 k-points): 31 s on 16 vCPUs (AMD EPYC).", "HSE06 single point, 2 runs (cell with vacuum): 1.9 min (39 atoms, 12 k-points) and 2.9 min (52 atoms, 9 k-points) on 16 vCPUs (AMD EPYC).", "Together these used 12 vCPU-hours.", "These runs were for 4 cuts of its faces together."]}}